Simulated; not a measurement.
{"formula": "Ba2AgIn3Al4", "space_group": "P-4m2", "property": "relaxed structure and formation energy", "method": {"name": "r²SCAN", "program": "dft", "known_error": "On alloys and other crystals with few anions or none in our tests, it missed measured formation enthalpies by 0.05 eV per atom and volumes by 1.5% on average. Its competing phases and elements may have used any of our builds. Put on one zero, their energies agreed within 0.13 meV per atom in nine of ten, but about one magnetic run in fifty ended in another state."}, "notes": ["A learned potential took the relaxation's first steps, and DFT finished it. No distortion of lower symmetry was looked for, except any that an order of spins or orbitals brings, so the crystal may be unstable against one.", "The hull is built from a list of measured and predicted phases of these elements, in the same method. Most of those were relaxed by a learned potential and then loosely by DFT, which in a few left the potential's cell as it was.", "In our tests the cohesive energies of 22 transition metals missed by 0.4 eV per atom on average, and a compound carries its elements' errors in proportion.", "The states at the Fermi level are averaged over about 0.1 eV.", "A label such as In1 counts that element's sites, in the structure's order.", "The formation energy is relative to bcc Ba, fcc Ag, tetragonal In and fcc Al.", "Our list of phases has no other structure of this formula, so none was compared."], "values": {"formation_energy_eV_per_atom": -0.341, "energy_above_hull_meV_per_atom": 43, "cohesive_energy_eV_per_atom": 3.19, "band_gap_eV": 0.0, "states_at_fermi_level_per_eV_per_atom": 0.33, "unenhanced_sommerfeld_coefficient_mJ_per_K2_per_mol_of_atoms": 0.79, "density_g_per_cm3": 5.37, "volume_Å3_per_atom": 25.8, "magnetic_order": "none", "dimensions_of_bonding": 3, "is_polar": false, "nearest_neighbours_Å": {"Ag–Al": 2.77, "In–Al": 2.77, "Ba–In": 3.59}, "neighbours": {"Ba": "6 In (4 at 3.59 and 2 at 3.74 Å), 8 Al (4 at 3.63 and 4 at 3.76 Å) and 2 Ag at 3.74 Å", "Ag": "4 Al at 2.77 Å, 4 In at 3.33 Å and 4 Ba at 3.74 Å [distorted cuboctahedron]", "In1": "4 Al at 2.77 Å, 4 Ag at 3.33 Å and 4 Ba at 3.74 Å [distorted cuboctahedron]", "In2": "5 Al (1 at 2.80 and 4 at 2.83 Å) and 4 Ba at 3.59 Å", "Al1 and Al2": "4 In at 2.83 Å, 4 Al at 3.33 Å and 4 Ba at 3.76 Å [distorted cuboctahedron]", "Al3": "2 Ag at 2.77 Å, 3 In (2 at 2.77 and 1 at 2.80 Å) and 4 Ba at 3.63 Å"}, "lowest_mixture_of_other_formulas": [{"formula": "BaAl4", "space_group": "I4/mmm", "share_of_atoms": 0.375, "formation_energy_eV_per_atom": -0.28, "structure_is_from": "the Materials Project"}, {"formula": "BaIn4", "space_group": "I4/mmm", "share_of_atoms": 0.325, "formation_energy_eV_per_atom": -0.513, "structure_is_from": "the Materials Project"}, {"formula": "Ba2Ag5Al5", "space_group": "Amm2", "share_of_atoms": 0.24, "formation_energy_eV_per_atom": -0.306, "structure_is_from": "the Materials Project"}, {"formula": "BaIn2", "space_group": "Imma", "share_of_atoms": 0.06, "formation_energy_eV_per_atom": -0.655, "structure_is_from": "the Materials Project"}], "energy_above_that_mixture_meV_per_atom": 43}, "structure": {"cell": {"a": 4.703, "c": 11.664}, "sites": [["Ba", "2g", 0, 0.5, 0.249], ["Ag", "1a", 0, 0, 0], ["In", "1b", 0.5, 0.5, 0], ["In", "2g", 0, 0.5, 0.6354], ["Al", "1c", 0.5, 0.5, 0.5], ["Al", "1d", 0, 0, 0.5], ["Al", "2g", 0, 0.5, 0.8751]], "relaxed_in": "r²SCAN", "before_relaxation": {"source": "a calculated one from the Alexandria database", "space_group": "P-4m2", "cell": {"a": 4.712, "c": 11.772}, "sites": [["Ba", "2g", 0, 0.5, 0.2499], ["Ag", "1a", 0, 0, 0], ["In", "1b", 0.5, 0.5, 0], ["In", "2g", 0, 0.5, 0.6357], ["Al", "1c", 0.5, 0.5, 0.5], ["Al", "1d", 0, 0, 0.5], ["Al", "2g", 0, 0.5, 0.873]]}}, "notes_on_the_results": {"notes": ["No moments survive from a start with parallel spins."]}, "run_times": {"relaxation_and_ground_state": ["The learned potential PET-MAD, first guess at the structure, which DFT may not use (10 atoms): 9 s on 4 vCPUs (Intel Xeon).", "r²SCAN single point, 4 runs (10 atoms): from 10 s (128 k-points, light settings) to 28 s (384 k-points) on 4 vCPUs (AMD EPYC), summing to 72 s.", "r²SCAN relaxation, 2 runs (10 atoms): 11 s (384 k-points, 4 steps) and 12 s (144 k-points, 5 steps) on 16 vCPUs (AMD EPYC).", "r²SCAN single point with band energies (10 atoms, 196 k-points, bands at 101 k-points): 11 s on 16 vCPUs (AMD EPYC).", "Together these used 14 vCPU-minutes."]}}